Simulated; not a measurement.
{"formula": "CaCdF4", "space_group": "P4/mmm", "property": "relaxed structure and formation energy", "method": {"name": "r²SCAN", "program": "dft", "known_error": "On oxides and halides in our tests, it missed measured formation enthalpies by 0.07 eV per atom and volumes by 1% on average. Its competing phases and elements may have used any of our builds. Put on one zero, their energies agreed within 0.13 meV per atom in nine of ten, but about one magnetic run in fifty ended in another state."}, "notes": ["A learned potential took the relaxation's first steps, and DFT finished it. No distortion of lower symmetry was looked for, except any that an order of spins or orbitals brings, so the crystal may be unstable against one.", "The hull is built from a list of measured and predicted phases of these elements, in the same method. Most of those were relaxed by a learned potential and then loosely by DFT, which in a few left the potential's cell as it was.", "The formation energy is relative to fcc Ca, hcp Cd and F₂ molecules.", "The gap of a halide in r²SCAN is typically 25 to 35% too narrow, by our tests."], "structure": {"cell": {"a": 3.829, "c": 5.415}, "sites": [["Ca", "1a", 0, 0, 0], ["Cd", "1d", 0.5, 0.5, 0.5], ["F", "4i", 0, 0.5, 0.2507]], "relaxed_in": "r²SCAN", "before_relaxation": {"source": "a calculated one from the Alexandria database", "space_group": "P4/mmm", "cell": {"a": 3.89, "c": 5.502}, "sites": [["Ca", "1a", 0, 0, 0], ["Cd", "1d", 0.5, 0.5, 0.5], ["F", "4i", 0, 0.5, 0.2495]]}}, "values": {"formation_energy_eV_per_atom": -3.368, "energy_above_hull_meV_per_atom": 2, "cohesive_energy_eV_per_atom": 4.48, "band_gap_eV": 4.98, "gap_is_direct": false, "least_direct_gap_eV": 5.17, "density_g_per_cm3": 4.78, "volume_Å3_per_atom": 13.23, "magnetic_order": "none", "dimensions_of_bonding": 3, "is_polar": false, "nearest_neighbours_Å": {"Cd–F": 2.34, "Ca–F": 2.35}, "neighbours": {"Ca": "8 F at 2.35 Å [CaF₈ cube]", "Cd": "8 F at 2.34 Å [CdF₈ cube]", "F": "2 Cd at 2.34 Å and 2 Ca at 2.35 Å"}, "shortest_distances_of_other_pairs_Å": {"Ca–Ca": 3.83, "Cd–Cd": 3.83, "Ca–Cd": 3.83}, "lowest_mixture_of_other_formulas": [{"formula": "CaF2", "space_group": "Fm-3m", "share_of_atoms": 0.5, "formation_energy_eV_per_atom": -4.245, "structure_is_from": "the Materials Project"}, {"formula": "CdF2", "space_group": "Fm-3m", "share_of_atoms": 0.5, "formation_energy_eV_per_atom": -2.495, "structure_is_from": "the Materials Project"}], "energy_above_that_mixture_meV_per_atom": 2}, "notes_on_the_results": {"notes": ["Through its 8 F, Ca shares edges with 4 Ca and 8 Cd. Through its 8 F, Cd shares edges with 8 Ca and 4 Cd.", "Another structure of this formula, one built by analogy in space group I4_1/amd, is level with the crystal, and has nearly the same volume.", "No moments survive from a start with parallel spins.", "The band gap is indirect, from A to Γ. The least direct gap lies at Γ."]}, "run_times": {"relaxation_and_ground_state": ["The learned potential PET-MAD, first guess at the structure, which DFT may not use (6 atoms): 13 s on 4 vCPUs (AMD EPYC).", "r²SCAN single point, 2 runs (6 atoms): 4 s (108 k-points, spin-polarised) and 11 s (490 k-points) on 4 vCPUs.", "r²SCAN relaxation (6 atoms, 108 k-points, 4 steps): 9 s on 4 vCPUs (Intel Xeon).", "r²SCAN single point with band energies, 2 runs (6 atoms, 108 k-points): 5 s (bands at 88 k-points) and 6 s (bands at 12 k-points) on 4 vCPUs.", "Together these used 3.2 vCPU-minutes."]}}